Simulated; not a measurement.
{"step": "(CH3)2NNH2* → N(CH3)2* + NH2*", "covered_by": "CH2CHCH2*, 3 in the cell, or 2.9 a nm²", "face": "Ru(0001)", "about": "Part of a network of reactions for the thermal atomic layer deposition of Ru on itself. The slab was cut from the crystal at rev-vdW-DF2's lattice (a = 2.711, c = 4.276 Å), and is 6.4 Å thick, with its lowest 50% of atoms held. In rev-vdW-DF2's tests of this slab with Cl, CO and an adatom, a finer k-mesh than the energies' moved an energy of adsorption by up to 0.01 eV (0.5%), a wider cell (where the site was the same) by 0.01 eV (0.6%), and more held layers by 0.07 eV (3.3%), where the percentages are of those energies' mean size.", "method": "Plane-wave PAW DFT in our DFT code. rev-vdW-DF2 made the structures and vibrations, from starts that learned potentials proposed, and r²SCAN+rVV10, optB88-vdW and RPBE are single points on those structures. optB88-vdW is close kin to rev-vdW-DF2, so their agreement shows little. RPBE has no dispersion, so it binds large fragments too weakly, to the slab and to each other. A star marks what is adsorbed. Energies are electronic, with no zero-point energy unless they say so. PET-MAD ran with D3 dispersion. The slab is Ru64, with its lowest 32 atoms held, in a cell of 1.02 nm² by 25 Å, with a dipole correction. Its k-mesh is 2×2 shifted for structures and 3×3 shifted for energies, which are extrapolated from a Gaussian smearing of 0.2 eV. Each energy had a search for lower electronic states. rev-vdW-DF2's also tested for a magnet, and the other methods have spin only where it found one. In a bond or a structure the slab's atoms are marked (s) and the layer's (l), and z is from the slab's highest atom under the layer alone. Atoms count as bonded within 1.22 times the sum of their covalent radii plus 0.1 Å, and hollows of different stacking aren't told apart. Wavenumbers are with the slab held still, so by the reduced mass the stretch of a bond to one of its atoms is too low, by up to about half where that atom is much the lighter. The layer is held still too, so the stretch of a heavy atom's bond to one of its light atoms can be several times too low. The layer's copies are spectators, and whatever the equation names is added to them. Every structure has that same count, which stay whole on the slab but are arranged anew, and its energy is taken against the layer alone, as its own search arranged it, which needn't be the lowest way. What is added can squeeze the spectators into the rest of a small cell, which can cost more than on a wide face at this coverage. Only a metal atom that is added, bare or in a complex, may bond to spectators, and not if one of its ligands is their like. Any other bond to one counts as another species, and so as another step. Whether such a layer would form, or last at a process's temperature, isn't tested here. Each reactant and product is at its lowest found, in a cell of its own with the whole layer.", "the_layer_alone_in_rev-vdW-DF2": {"copies_by_their_bonds": {"C to 1 Ru (×3)": 2, "C to 1 Ru; C to 2 Ru (×2)": 1}}, "search": "The learned potential PET-MAD began 18 scans and 40 guesses with the bonds half made, tried tops in 64 further arrangements of the spectators, and refined the lowest. DFT tried 3 of its lowest paths, and a lower one may exist. Moves between sites, of the spectators too, are taken to be faster than the step.", "known_errors": ["Against 15 barriers of small molecules on Ru, Rh, Ir and NiAl, derived from measurements (three are those of functionals that match molecular beams, one of them RPBE), the mean absolute error was 0.41 eV (46% of the mean size) in rev-vdW-DF2, 0.50 (55%) in r²SCAN+rVV10, 0.35 (39%) in optB88-vdW and 0.16 (18%) in RPBE. On average rev-vdW-DF2 put the 7 from the gas 0.56 eV (77%) too low, the 5 splittings on the surface 0.29 eV (31%) too low and the 3 recombinations 0.28 eV (22%) too high. In rev-vdW-DF2, 29 differences between them of over 0.2 eV (0.87 on average) were 58% off, and 86% had the right sign. So rev-vdW-DF2 missed our pass mark (0.2 eV and 25%, with differences under 50% off and 85% right in sign). RPBE met it. Trends between faces are barely tested. No measured case had a halogen, a precursor or a large ligand, or was on Mo or a silicide.", "That check is of clean faces. Among spectators only two values were checked, water's binding among O on Ru and CO's barrier to burning among O on Rh (with 0.44 of a layer, against the measured 0.5), and the mean absolute error was 0.18 eV (20% of the mean size) in rev-vdW-DF2, 0.33 (37%) in r²SCAN+rVV10, 0.18 (21%) in optB88-vdW and 0.27 (30%) in RPBE. These are too few for a pass.", "A lower arrangement may exist. A fragment that is no step's reactant has seldom had such a start.", "Of 161 random states and tops on covered faces, a search twice as long from another seed found one lower by over 0.1 eV for 29 (18%), by 1.12 eV at most, and only a higher one for 25. It found one for 1 of the 2 that had none.", "In 14 random cases with no spin in the narrower cells, VASP's r²SCAN+rVV10 gave the saddles' heights over their two ends within 0.008 eV of this program's on average (1.0% of their mean size), and 0.04 eV at worst."], "outcome": "The top is a saddle that was converged on DFT's forces, with a negative curvature along its mode. DFT relaxations from its two sides gave the structures before and after it. Those could stop at 0.05 eV/Å, so either may be a shelf and no true minimum.", "top_above_the_reactants_eV": {"covered": {"rev-vdW-DF2": 0.42, "r²SCAN+rVV10": 0.49, "optB88-vdW": 0.41, "RPBE": 0.54, "range": "0.13 eV, 28% of their mean size (0.08 eV without RPBE)"}, "clean": {"rev-vdW-DF2": 0.34, "r²SCAN+rVV10": 0.44, "optB88-vdW": 0.3, "RPBE": 0.34}}, "top_above_the_free_molecule_eV": {"covered": {"rev-vdW-DF2": -0.68, "r²SCAN+rVV10": -0.83, "optB88-vdW": -0.74, "RPBE": 1.11, "range": "1.94 eV, 231% of their mean size (0.15 eV without RPBE)", "signs": "differ, but only by RPBE's"}, "clean": {"rev-vdW-DF2": -1.47, "r²SCAN+rVV10": -1.63, "optB88-vdW": -1.51, "RPBE": -0.15}}, "rise_of_the_top_from_the_clean_face_eV": {"rev-vdW-DF2": 0.79, "r²SCAN+rVV10": 0.8, "optB88-vdW": 0.77, "RPBE": 1.26, "range": "0.49 eV, 54% of their mean size (0.03 eV without RPBE)", "signs": "agree"}, "rates": {"about": "By transition-state theory, at kT/h over the highest in free energy of the top and the two sides, with no tunnelling, diffusion or count of equivalent paths. Where two fragments meet, a constant is per site, and is to be multiplied by both coverages. The adsorbate's atoms vibrate harmonically on a rigid slab, with imaginary modes and those under 50 cm⁻¹ raised to that, which understates the entropy of what is loosely bound. They leave out the layer's own vibrations and the entropy of its arrangements. The products apart have no energy here, so no rise to them is counted.", "°C": [200, 300, 400], "forward": {"rev-vdW-DF2_zero_point_change_to_the_top_eV": -0.09, "rev-vdW-DF2_prefactor_over_the_top_at_300_°C_per_s": "5.9e+12", "log10_rate_constant_per_s": {"rev-vdW-DF2": [9.2, 9.9, 10.4], "r²SCAN+rVV10": [8.4, 9.2, 9.8], "optB88-vdW": [9.3, 10.0, 10.4], "RPBE": [7.8, 8.7, 9.4], "range": [1.5, 1.3, 1.0], "range_without_RPBE": [0.9, 0.8, 0.6]}}, "from_the_gas": {"about": "Of an ideal gas that is trapped at every collision, and then either leaves or takes this step, on 15 sites a nm². It assumes a free way to where the path begins, which may be a ready hole in the layer, so the real chance may be orders of magnitude lower.", "collisions_per_site_and_s_at_10_Pa": [10000.0, 9500.0, 8700.0], "log10_chance_per_collision_if_the_way_in_is_free": {"rev-vdW-DF2": [0.0, -0.1, -0.3], "r²SCAN+rVV10": [0.0, 0.0, 0.0], "optB88-vdW": [0.0, 0.0, -0.1], "RPBE": [-17.2, -15.0, -13.4], "range": [17.2, 15.0, 13.4], "range_without_RPBE": [0.0, 0.1, 0.3]}}}, "in_rev-vdW-DF2": {"apart": {"(CH3)2NNH2*": "N to 1 Ru (×2)", "NH2*": "N to 2 Ru"}, "along_the_path": {"before": {"eV_against_the_top_on_the_structures_mesh": -0.26, "parting_N5–N10_Å": 1.49, "bonded": "N to 1 Ru (×2)"}, "top": {"eV_against_the_top_on_the_structures_mesh": 0.0, "parting_N5–N10_Å": 1.83, "bonded": "N to 1 Ru (×2)"}, "after": {"eV_against_the_top_on_the_structures_mesh": -1.39, "parting_N5–N10_Å": 2.79, "bonded": "N to 1 Ru; N to 2 Ru"}}, "at_the_top": {"bonds_to_the_slab_Å": {"N5–Ru(s)": [2.18], "N10–Ru(s)": [2.04]}, "own_bonds_Å": {"C1–N5": 1.46, "N5–C6": 1.46}, "bader_charge_e": -0.11, "bader_charges_e": {"C1": 0.29, "N5": -0.74, "C6": 0.3, "N10": -0.77}, "work_function_eV": {"the_layer_alone": 3.92, "with_it": 3.23}, "wavenumbers_cm-1": "415i 107 129 148 209 216 287 304 331 367 461 490 550 855 875 923 989 1050 1102 1152 1173 1355 1377 1386 1407 1413 1430 1451 2838 2873 2907 2950 2953 3000 3285 3386", "to_the_nearest_spectators_Å": ["H11–H(l) 1.97", "H7–H(l) 2.07", "H9–H(l) 2.30"], "structure_Å": "C1 0.00 0.00 2.87; H2 -0.94 -0.06 2.29; H3 -0.20 0.39 3.89; H4 0.40 -1.02 2.95; N5 0.97 0.84 2.17; C6 2.12 1.08 3.03; H7 2.82 1.76 2.52; H8 1.81 1.49 4.01; H9 2.65 0.13 3.20; N10 0.14 2.46 2.02; H11 0.76 3.05 2.59; H12 -0.73 2.29 2.55; Ru(s) 1.28 0.54 0.03; Ru(s) -0.03 2.84 0.03; H(l) 0.91 5.02 2.63; H(l) 4.59 2.82 2.59; H(l) 2.85 -1.84 2.03"}}, "notes": ["In RPBE the reactant lies above the free molecule at this structure, so barriers and rates from that state mean little there."], "doubts": ["The barrier to getting through the layer from the gas has no estimate here, and may be what limits this step."], "run_times": ["a search for a fragment's layers with the learned potential PET-MAD (136 atoms): 3,846 s on 16 vCPUs (AMD EPYC).", "anneals by molecular dynamics, and relaxations with a learned potential, and not DFT (88 atoms): 125 s on one shared H100.", "relaxations with a learned potential, and not DFT (88 atoms): 2 s on one shared H100.", "rev-vdW-DF2 relaxation of a slab in our DFT code, 4 runs (88 atoms): 64 to 194 s each on 16 vCPUs (AMD EPYC).", "rev-vdW-DF2 single point on a slab in our DFT code, with a search for lower electronic states, 3 runs (88 to 100 atoms): 24 to 589 s each on 16 vCPUs (AMD EPYC, Intel Xeon).", "a search for a fragment's poses with the learned potential PET-MAD (76 atoms): 376 s on 16 vCPUs (AMD EPYC).", "a search for a step's saddles with the learned potential PET-MAD, 2 runs (76 to 100 atoms): 969 to 1,516 s each on 16 vCPUs (AMD EPYC, Intel Xeon).", "a search for a fragment's poses among spectators with the learned potential PET-MAD (100 atoms): 390 s on 16 vCPUs (Intel Xeon).", "rev-vdW-DF2 search for a saddle and its ends in our DFT code, with the learned potential PET-MAD choosing the steps (100 atoms): 1,199 s on 16 vCPUs (Intel Xeon).", "r²SCAN+rVV10 single point on a slab in our DFT code, with a search for lower electronic states, 2 runs (88 to 100 atoms): 145 to 158 s each on 16 vCPUs (AMD EPYC).", "optB88-vdW single point on a slab in our DFT code, with a search for lower electronic states, 2 runs (88 to 100 atoms): 54 to 80 s each on 16 vCPUs (AMD EPYC, Intel Xeon).", "RPBE single point on a slab in our DFT code, with a search for lower electronic states, 2 runs (88 to 100 atoms): 42 to 88 s each on 16 vCPUs (AMD EPYC, Intel Xeon).", "rev-vdW-DF2 force constants of an adsorbate by finite differences in our DFT code, 2 runs (100 atoms): 1,099 to 1,437 s each on 16 vCPUs (Intel Xeon)."]}